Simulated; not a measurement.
{"formula": "Sr3ZnCoO6", "space_group": "C2/c", "property": "surface energy and band edges", "of": {"face": "(0 0 1)", "terminations": ["Sr, with O at 0.19 Å beneath it as cut", "O, with SrZn at 0.17 Å beneath it as cut"]}, "method": {"name": "r²SCAN+U (U = 2.3 eV on Co) on a slab, with HSE06 for the band edges that are marked so", "program": "dft", "known_error": "Magnets with a gap are untested, and on ten faces of other crystals ionisation energies were on average 0.8 eV too low in r²SCAN and 0.4 eV off in HSE06, and up to 1.7 and 1.1 too low. No slab in those tests had a U."}, "notes": ["The slab was started in the crystal's magnetic order, and no other was tried at the face.", "The band edges are the crystal's own, and leave out the face's states in the gap, which either side may hold.", "The moments are sizes, for each element's outermost atoms, however deep those lie. Each is within a sphere whose radius is about 0.4 of its atom's shortest bond, so a change in that bond at the face changes the value by that alone.", "The cut breaks 23.4 Sr–O (2.51 to 2.69 Å), 4.7 Zn–O (2.18 to 2.19 Å) and 2.3 Co–O (1.93 Å) bonds per nm², for the two new faces together.", "The slab's two sides differ, so its energy and stress are their means, and any pair of numbers is in the order of the terminations.", "The slab is bare and stoichiometric. A learned potential (PET-OMat) chose its cut and starting positions, from which r²SCAN+U relaxed it, with its middle held. A reconstruction may have been missed.", "The remaining notes are on the crystal's structure and ground state.", "The crystal's structure is within 0.1 Å of space group R-3c.", "In our tests on oxides, the gap in r²SCAN with a U missed measured ones by 0.5 eV on average, and was about as often too wide as too narrow.", "r²SCAN+U can choose the wrong magnetic order, or give one to a crystal that really has none.", "With a U, an order of the d orbitals can distort a crystal far more than it really does."], "caution": "Some of these results are doubtful; see the notes after them.", "structure": {"cell": {"a": 9.02, "b": 9.495, "c": 6.632, "beta": 93.65}, "sites": [["Sr", "4e", 0, 0.1143, 0.25], ["Sr", "8f", 0.1827, 0.4318, 0.3858], ["Zn", "4e", 0, 0.7476, 0.25], ["Co", "4c", 0.25, 0.25, 0], ["O", "8f", 0.0702, 0.3441, 0.0441], ["O", "8f", 0.1321, 0.0929, 0.9143], ["O", "8f", 0.2231, 0.3151, 0.7237]], "relaxed_in": "r²SCAN+U (U = 2.3 eV on Co)", "starting_structure": "a measured one from the Crystallography Open Database", "slab": {"atoms": 66, "thickness_A": 19.9, "surface_cell": {"a": 6.55, "b": 6.55, "gamma": 87.1}}}, "values": {"mean_surface_energy_J_per_m2": 1.19, "ionisation_energy_eV": [4.2, 4.52], "electron_affinity_eV": [2.54, 2.86], "ionisation_energy_hse06_eV": [4.98, 5.23], "electron_affinity_hse06_eV": [2.11, 2.36], "filled_surface_states_above_valence_top_eV": 0.32, "mean_tensile_surface_stress_averaged_over_directions_N_per_m": 0.5, "outer_atoms_move_out_from_slab_middle_A": [{"Sr": -0.18}, {"O": -0.09}], "moment_within_spheres_of_topmost_atoms_μB": [{"Co": 0.9}, {"Co": 1.03}], "their_moment_within_spheres_in_the_crystal_μB": [{"Co": 1.01}, {"Co": 1.01}]}, "ground_state": {"method": "r²SCAN+U", "program": "dft", "energy_above_hull_meV_per_atom": 0, "magnetic_order": "antiferromagnetic", "kind_of_order_is_decided_in_this_method": false}, "notes_on_the_results": {"notes": ["In HSE06 the crystal and the slab may have their open shells in different states, so its band edges are less sure.", "In the slab's middle, the orbitals that have a U started from the crystal's own filling. Near its faces they went on from a thinner slab's, which had started from that too. The free atoms were slightly shaken. Some or all of the outer Co ions ended in another filling than the crystal's. The outer ions' other fillings weren't searched, and one may lie lower.", "Another cut of this face gives 1.31 J/m², as the mean of its two sides.", "The remaining notes are on the crystal's structure and ground state.", "The crystal's relaxation began in space group R-3c with 22 atoms in the primitive cell, and didn't keep that symmetry.", "The magnetic order is undecided, since the lowest states are too close to rank with confidence."]}, "run_times": {"this_property": ["The learned potential PET-OMat, first guess at the structure, which DFT may not use (22 atoms): 8 s on 4 vCPUs (AMD EPYC).", "The learned potential PET-OMat, screening and relaxations of candidate slabs, 3 runs (at most 96 atoms): from 1.8 min (1 face) to 5.2 min (14 faces) on 16 vCPUs (AMD EPYC), summing to 9.2 min.", "r²SCAN+U single point, 22 runs (spin-polarised): from 30 s (22 atoms, 4×4×4 k-mesh) to 15 min (110 atoms, 12 k-points, cell with vacuum) on 16 vCPUs (Intel Xeon), summing to 1.7 h.", "r²SCAN+U relaxation in a fixed cell, 13 runs (spin-polarised): from 57 s (22 atoms, 72 k-points, 5 steps) to 9.9 min (110 atoms, 6 k-points, cell with vacuum, 6 steps) on 16 vCPUs (Intel Xeon), summing to 60 min.", "r²SCAN+U single point with band energies, 6 runs (spin-polarised): from 34 s (22 atoms, 30 k-points, bands at 1 k-point) to 16 min (110 atoms, 12 k-points, bands at 17 k-points, cell with vacuum) on 16 vCPUs (Intel Xeon), summing to 46 min.", "HSE06 single point with band energies (22 atoms, 30 k-points, bands at 3 k-points, spin-polarised): 2.4 min on 16 vCPUs (Intel Xeon).", "HSE06 single point, with its SCF unconverged (66 atoms, 4 k-points, spin-polarised, cell with vacuum): 29 min on 16 vCPUs (Intel Xeon).", "HSE06 single point, unfinished (66 atoms, 4 k-points, spin-polarised, cell with vacuum): 5.0 h on 16 vCPUs (Intel Xeon).", "HSE06 single point, 3 runs (44 atoms, 4 k-points, spin-polarised, cell with vacuum): 83 min to 3.2 h each on 16 vCPUs (Intel Xeon), summing to 7.6 h.", "Together these used 268 vCPU-hours.", "These runs were for 5 cuts of its faces together."]}}